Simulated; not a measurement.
{"formula": "CaMg2(PO4)2", "space_group": "P-3", "property": "orbital make-up of the electronic states", "method": {"name": "r²SCAN, with Löwdin's projections of the states", "program": "our DFT code", "known_error": "In our tests on 61 crystals, our DFT code and VASP agreed within 0.05 eV on a centre and 1 point on a share nine times in ten, but another choice of orbitals often changes a share by 10 to 60% of itself, and typically moves a centre by 0.1 eV, or by 0.3 for an early metal's d and 0.7 for a metal's p."}, "notes": ["Our DFT code projects the states on free atoms' orbitals, made orthogonal by Löwdin's method, and our own script averages over energy, so counts and shares are approximate.", "A shell's centre is the mean energy of the middle 80% of its filled states, over all its element's atoms, and its marks are the means around their 10% and 90% points. Its count includes its share of the bonds, so a formally empty shell has one too.", "What a shell has below the lowest energy that is counted, as in the 2s bands of N, O and F, is left out, so its count can be short.", "Energies are from the valence-band top, and states are counted down to −12 eV. A shell may have gaps between its marks, so its centre is a mean and needn't be a level. Weight in a distant band can pull a mark far out, and the centre too.", "The shares of the highest filled and the lowest empty state are means over any states that are degenerate with them. Those within 0.3 eV can differ, since a flatter band nearby can outweigh that state.", "The empty d shell of Ca is projected on for the shares, and not for the counts.", "The d shell of Ca is wide enough to take in part of the neighbours' states, so its weight in the filled states can be too high.", "The remaining notes are on the crystal's structure and ground state.", "The gap in r²SCAN is typically 20 to 30% too narrow, by our tests."], "caution": "Some of these results are doubtful; see the notes after them.", "values": {"filled_shells": {"P 3p": {"electrons_per_atom": 1.0, "centre_eV": -4.78, "lower_mark_eV": -5.3, "upper_mark_eV": -2.7}, "O 2p": {"electrons_per_atom": 5.2, "centre_eV": -2.48, "lower_mark_eV": -5.6, "upper_mark_eV": -0.3}}, "shares_within_0.3_eV_of_the_valence_band_top_percent": {"O 2p": 98, "the rest": 1}, "shares_within_0.3_eV_of_the_conduction_band_bottom_percent": {"O 2p": 2, "Ca 3d": 1, "the rest": 97}, "shares_of_the_highest_filled_state_percent": {"O 2p": 99, "the rest": 1}, "shares_of_the_lowest_empty_state_percent": {"Ca 3d": 1, "O 2p": 1, "the rest": 99}}, "structure": {"cell": {"a": 5.152, "c": 7.576}, "sites": [["Ca", "1a", 0, 0, 0], ["Mg", "2d", "1/3", "2/3", 0.2958], ["P", "2d", "1/3", "2/3", 0.7439], ["O", "2d", "1/3", "2/3", 0.5448], ["O", "6g", 0.0411, 0.3946, 0.8137]], "relaxed_in": "r²SCAN", "starting_structure": "a calculated one, made by putting other elements into a structure from the Materials Project or the Crystallography Open Database and relaxing it with the learned potential PET-OMat"}, "ground_state": {"method": "r²SCAN", "program": "our DFT code", "energy_above_hull_meV_per_atom": 26, "magnetic_order": "none"}, "notes_on_the_results": {"notes": ["The rest of the states lies in shells that aren't named, such as most elements' outer s, or in no orbital, as between the atoms. At the conduction-band bottom it is so large that the named shells are a poor description. Most metals' empty p shells aren't projected on, so their neighbours' counts and shares take in part of that weight."]}, "run_times": {"this_property": ["Our DFT code, r²SCAN single point with density of states, 2 runs (13 atoms, 144 k-points, 1,352-point k-mesh for the density of states): 14 to 18 s each on 16 vCPUs (AMD EPYC).", "Of these, the runs added for the analysis of the shells (methods run: r²SCAN) used 4.8 vCPU-minutes.", "Of these, the runs added for the analysis of the band edges (methods run: r²SCAN) used 3.7 vCPU-minutes.", "A calculation may also rest on runs that weren't added for it."]}}